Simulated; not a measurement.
{"material": "amorphous Ga₀.₆Ti₀.₄O₁.₇ on 4H-SiC", "family": "amorphous insulators on GaN and silicon carbide", "design": {"channel": "4H-SiC", "host": "Ga", "guest": "Ti", "share": 0.4, "nitrogen": 0}, "what": "one periodic stack of amorphous Ga₀.₆Ti₀.₄O₁.₇ and 4H-SiC(0001), with two interfaces", "formula": "Ga24Ti16C120H24O80Si120", "method": "Quenched from the melt with the learned potential PET-MAD, and partly relaxed in r²SCAN with the channel's inner planes held. The barriers use this stack's line-up, HSE06 edges for the channel, and dielectric-dependent PBE0 edges for the vibrating glass. The channel is two mirrored halves, whose backs are capped with hydrogen and face each other across a gap.", "check_against_measurements": {"summary": "Barriers for holes were compared with 18 photoemission values from three groups, mostly of simple oxides on GaN. A change of insulator within one group's values was 0.63 eV off, against 1.03 eV for predicting no change, but among the metal oxides alone it was hardly better than predicting no change. Barriers for electrons failed the same check (1.6 eV off, no better than no change), and oxynitrides, the interface's own dipole and the other properties are unchecked.", "properties": {"barrier for holes": {"bar": "missed, with an error in a change of 0.63 eV, where 0.5 was allowed and predicting no change gives 1.03", "least_change_taken_as_resolved": "0.65 eV"}}, "failed": {"barrier for electrons": "an error in a change of 1.63 eV, against a bar of 0.50 and 1.60 for predicting no change"}}, "known_limit": "Against 12 measured cases on GaN and SiC, ten of this method's conduction edges were within about 0.8 eV, as often high as low. MgO's was about 3 eV too low, and that of an oxide of Al and Ti 1.5 eV too high. So a change in the barrier for electrons between insulators was no better than predicting none.", "caveats": ["By our own rule, a cell is partly crystallised if its cations' strongest Bragg peak is over half a perfect crystal's. Glassy ones have 0.15 to 0.4 of it, and some lie between.", "The hybrid's gaps of these glasses can miss those of real films by about 2 eV either way. Silica's is 9.9 eV against a measured 8.9 (Afanas'ev and Stesmans, 2000), and MgO's barriers on GaN are 2.3 eV for holes and 0.1 for electrons, against a measured 1.2 and 2.8 (Supardan and colleagues, 2019)."], "quench_ps": 14.1, "partly_crystallised": false, "strongest_bragg_peak_of_the_cations": 0.209, "barriers_ev": {"electrons": -0.228, "holes": 2.655}, "r2scan_gap_at_one_k_point_ev": 1.294, "largest_force_left_ev_angstrom": 0.083, "structure_from_learned_potential": {"lattice_angstrom": [[9.228, 5.328, 0.0], [-9.228, 5.328, 0.0], [0.0, 0.0, 45.071]], "sites_fractional": [["Si", 0.9968, 0.502, 0.6084], ["Si", 0.1614, 0.831, 0.6064], ["Si", 0.9902, 0.9959, 0.6086], ["Si", 0.165, 0.3384, 0.6089], ["Si", 0.3352, 0.6728, 0.6091], ["Si", 0.3277, 0.1638, 0.6061], ["Si", 0.4972, 0.4963, 0.6101], ["Si", 0.6622, 0.8399, 0.6089], ["Si", 0.4953, 0.0014, 0.6065], ["Si", 0.6657, 0.333, 0.6088], ["Si", 0.8317, 0.6678, 0.6081], ["Si", 0.8352, 0.1699, 0.6083], ["C", 0.1658, 0.6658, 0.5942], ["C", 0.3288, 0.9992, 0.5927], ["C", 0.1605, 0.1667, 0.5952], ["C", 0.3342, 0.5031, 0.5954], ["C", 0.4978, 0.8362, 0.5933], ["C", 0.4983, 0.3319, 0.5944], ["C", 0.663, 0.6685, 0.5964], ["C", 0.8297, 0.0014, 0.5937], ["C", 0.666, 0.1681, 0.5946], ["C", 0.8291, 0.5003, 0.5942], ["C", 0.9953, 0.8333, 0.5935], ["C", 0.9995, 0.3367, 0.5941], ["Si", 0.1667, 0.6661, 0.5524], ["Si", 0.3326, 0.9997, 0.5515], ["Si", 0.1649, 0.1666, 0.5526], ["Si", 0.3336, 0.5008, 0.553], ["Si", 0.4997, 0.8336, 0.552], ["Si", 0.5002, 0.3335, 0.5524], ["Si", 0.6657, 0.667, 0.5532], ["Si", 0.8325, 0.0001, 0.5522], ["Si", 0.6668, 0.1672, 0.5524], ["Si", 0.8324, 0.4999, 0.5524], ["Si", 0.9989, 0.8333, 0.552], ["Si", 0.0002, 0.334, 0.5524], ["C", 0.1667, 0.5, 0.5383], ["C", 0.3333, 0.8333, 0.5383], ["C", 0.1667, 1.0, 0.5383], ["C", 0.3333, 0.3333, 0.5383], ["C", 0.5, 0.6667, 0.5383], ["C", 0.5, 0.1667, 0.5383], ["C", 0.6667, 0.5, 0.5383], ["C", 0.8333, 0.8333, 0.5383], ["C", 0.6667, 1.0, 0.5383], ["C", 0.8333, 0.3333, 0.5383], ["C", 0.0, 0.6667, 0.5383], ["C", 0.0, 0.1667, 0.5383], ["Si", 0.1667, 0.5, 0.4963], ["Si", 0.3333, 0.8333, 0.4963], ["Si", 0.1667, 1.0, 0.4963], ["Si", 0.3333, 0.3333, 0.4963], ["Si", 0.5, 0.6667, 0.4963], ["Si", 0.5, 0.1667, 0.4963], ["Si", 0.6667, 0.5, 0.4963], ["Si", 0.8333, 0.8333, 0.4963], ["Si", 0.6667, 1.0, 0.4963], ["Si", 0.8333, 0.3333, 0.4963], ["Si", 0.0, 0.6667, 0.4963], ["Si", 0.0, 0.1667, 0.4963], ["C", 0.1667, 0.6667, 0.4823], ["C", 0.3333, 0.0, 0.4823], ["C", 0.1667, 0.1667, 0.4823], ["C", 0.3333, 0.5, 0.4823], ["C", 0.5, 0.8333, 0.4823], ["C", 0.5, 0.3333, 0.4823], ["C", 0.6667, 0.6667, 0.4823], ["C", 0.8333, 0.0, 0.4823], ["C", 0.6667, 0.1667, 0.4823], ["C", 0.8333, 0.5, 0.4823], ["C", 0.0, 0.8333, 0.4823], ["C", 0.0, 0.3333, 0.4823], ["Si", 0.1667, 0.6667, 0.4404], ["Si", 0.3333, 0.0, 0.4404], ["Si", 0.1667, 0.1667, 0.4404], ["Si", 0.3333, 0.5, 0.4404], ["Si", 0.5, 0.8333, 0.4404], ["Si", 0.5, 0.3333, 0.4404], ["Si", 0.6667, 0.6667, 0.4404], ["Si", 0.8333, 0.0, 0.4404], ["Si", 0.6667, 0.1667, 0.4404], ["Si", 0.8333, 0.5, 0.4404], ["Si", 0.0, 0.8333, 0.4404], ["Si", 0.0, 0.3333, 0.4404], ["C", 1.0, 0.5, 0.4266], ["C", 0.1667, 0.8333, 0.4266], ["C", 0.0, 0.0, 0.4266], ["C", 0.1667, 0.3333, 0.4266], ["C", 0.3333, 0.6667, 0.4266], ["C", 0.3333, 0.1667, 0.4266], ["C", 0.5, 0.5, 0.4266], ["C", 0.6667, 0.8333, 0.4266], ["C", 0.5, 1.0, 0.4266], ["C", 0.6667, 0.3333, 0.4266], ["C", 0.8333, 0.6667, 0.4266], ["C", 0.8333, 0.1667, 0.4266], ["Si", 1.0, 0.5, 0.3846], ["Si", 0.1667, 0.8333, 0.3846], ["Si", 0.0, 0.0, 0.3846], ["Si", 0.1667, 0.3333, 0.3846], ["Si", 0.3333, 0.6667, 0.3846], ["Si", 0.3333, 0.1667, 0.3846], ["Si", 0.5, 0.5, 0.3846], ["Si", 0.6667, 0.8333, 0.3846], ["Si", 0.5, 1.0, 0.3846], ["Si", 0.6667, 0.3333, 0.3846], ["Si", 0.8333, 0.6667, 0.3846], ["Si", 0.8333, 0.1667, 0.3846], ["C", 0.1667, 0.6667, 0.3706], ["C", 0.3333, 0.0, 0.3706], ["C", 0.1667, 0.1667, 0.3706], ["C", 0.3333, 0.5, 0.3706], ["C", 0.5, 0.8333, 0.3706], ["C", 0.5, 0.3333, 0.3706], ["C", 0.6667, 0.6667, 0.3706], ["C", 0.8333, 0.0, 0.3706], ["C", 0.6667, 0.1667, 0.3706], ["C", 0.8333, 0.5, 0.3706], ["C", 0.0, 0.8333, 0.3706], ["C", 0.0, 0.3333, 0.3706], ["H", 0.1667, 0.6667, 0.3468], ["H", 0.3333, 0.0, 0.3468], ["H", 0.1667, 0.1667, 0.3468], ["H", 0.3333, 0.5, 0.3468], ["H", 0.5, 0.8333, 0.3468], ["H", 0.5, 0.3333, 0.3468], ["H", 0.6667, 0.6667, 0.3468], ["H", 0.8333, 0.0, 0.3468], ["H", 0.6667, 0.1667, 0.3468], ["H", 0.8333, 0.5, 0.3468], ["H", 0.0, 0.8333, 0.3468], ["H", 0.0, 0.3333, 0.3468], ["Si", 0.9991, 0.5009, 0.9997], ["Si", 0.1662, 0.8352, 0.9982], ["Si", 0.0031, 0.0081, 0.9967], ["Si", 0.1683, 0.3319, 0.0009], ["Si", 0.3311, 0.6661, 0.9998], ["Si", 0.3339, 0.1664, 0.9987], ["Si", 0.5008, 0.5034, 0.9988], ["Si", 0.6698, 0.8334, 0.9985], ["Si", 0.4974, 0.0002, 0.001], ["Si", 0.6699, 0.3328, 0.0001], ["Si", 0.8338, 0.6643, 0.0009], ["Si", 0.8309, 0.1645, 0.0008], ["C", 0.1653, 0.6682, 0.0134], ["C", 0.3317, 1.0, 0.014], ["C", 0.1684, 0.1666, 0.014], ["C", 0.3347, 0.5004, 0.014], ["C", 0.5012, 0.8336, 0.013], ["C", 0.5017, 0.3356, 0.0121], ["C", 0.6665, 0.6662, 0.0138], ["C", 0.8345, 0.0002, 0.0133], ["C", 0.6656, 0.1661, 0.0148], ["C", 0.8336, 0.4988, 0.0149], ["C", 0.9998, 0.837, 0.0122], ["C", 0.9998, 0.333, 0.0133], ["Si", 0.1662, 0.6673, 0.0554], ["Si", 0.3325, 0.9998, 0.0556], ["Si", 0.1667, 0.1659, 0.0556], ["Si", 0.334, 0.5001, 0.0558], ["Si", 0.5004, 0.8334, 0.0553], ["Si", 0.5002, 0.3339, 0.0551], ["Si", 0.6663, 0.6665, 0.0556], ["Si", 0.8338, 0.9997, 0.0553], ["Si", 0.6664, 0.1666, 0.0562], ["Si", 0.8334, 0.4997, 0.0561], ["Si", 0.0003, 0.8348, 0.0548], ["Si", 0.9999, 0.3333, 0.0556], ["C", 0.1667, 0.5, 0.0697], ["C", 0.3333, 0.8333, 0.0697], ["C", 0.1667, 1.0, 0.0697], ["C", 0.3333, 0.3333, 0.0697], ["C", 0.5, 0.6667, 0.0697], ["C", 0.5, 0.1667, 0.0697], ["C", 0.6667, 0.5, 0.0697], ["C", 0.8333, 0.8333, 0.0697], ["C", 0.6667, 1.0, 0.0697], ["C", 0.8333, 0.3333, 0.0697], ["C", 0.0, 0.6667, 0.0697], ["C", 0.0, 0.1667, 0.0697], ["Si", 0.1667, 0.5, 0.1117], ["Si", 0.3333, 0.8333, 0.1117], ["Si", 0.1667, 1.0, 0.1117], ["Si", 0.3333, 0.3333, 0.1117], ["Si", 0.5, 0.6667, 0.1117], ["Si", 0.5, 0.1667, 0.1117], ["Si", 0.6667, 0.5, 0.1117], ["Si", 0.8333, 0.8333, 0.1117], ["Si", 0.6667, 1.0, 0.1117], ["Si", 0.8333, 0.3333, 0.1117], ["Si", 0.0, 0.6667, 0.1117], ["Si", 0.0, 0.1667, 0.1117], ["C", 0.1667, 0.6667, 0.1257], ["C", 0.3333, 0.0, 0.1257], ["C", 0.1667, 0.1667, 0.1257], ["C", 0.3333, 0.5, 0.1257], ["C", 0.5, 0.8333, 0.1257], ["C", 0.5, 0.3333, 0.1257], ["C", 0.6667, 0.6667, 0.1257], ["C", 0.8333, 0.0, 0.1257], ["C", 0.6667, 0.1667, 0.1257], ["C", 0.8333, 0.5, 0.1257], ["C", 0.0, 0.8333, 0.1257], ["C", 0.0, 0.3333, 0.1257], ["Si", 0.1667, 0.6667, 0.1676], ["Si", 0.3333, 0.0, 0.1676], ["Si", 0.1667, 0.1667, 0.1676], ["Si", 0.3333, 0.5, 0.1676], ["Si", 0.5, 0.8333, 0.1676], ["Si", 0.5, 0.3333, 0.1676], ["Si", 0.6667, 0.6667, 0.1676], ["Si", 0.8333, 0.0, 0.1676], ["Si", 0.6667, 0.1667, 0.1676], ["Si", 0.8333, 0.5, 0.1676], ["Si", 0.0, 0.8333, 0.1676], ["Si", 0.0, 0.3333, 0.1676], ["C", 1.0, 0.5, 0.1814], ["C", 0.1667, 0.8333, 0.1814], ["C", 0.0, 0.0, 0.1814], ["C", 0.1667, 0.3333, 0.1814], ["C", 0.3333, 0.6667, 0.1814], ["C", 0.3333, 0.1667, 0.1814], ["C", 0.5, 0.5, 0.1814], ["C", 0.6667, 0.8333, 0.1814], ["C", 0.5, 1.0, 0.1814], ["C", 0.6667, 0.3333, 0.1814], ["C", 0.8333, 0.6667, 0.1814], ["C", 0.8333, 0.1667, 0.1814], ["Si", 1.0, 0.5, 0.2235], ["Si", 0.1667, 0.8333, 0.2235], ["Si", 0.0, 0.0, 0.2235], ["Si", 0.1667, 0.3333, 0.2235], ["Si", 0.3333, 0.6667, 0.2235], ["Si", 0.3333, 0.1667, 0.2235], ["Si", 0.5, 0.5, 0.2235], ["Si", 0.6667, 0.8333, 0.2235], ["Si", 0.5, 1.0, 0.2235], ["Si", 0.6667, 0.3333, 0.2235], ["Si", 0.8333, 0.6667, 0.2235], ["Si", 0.8333, 0.1667, 0.2235], ["C", 0.1667, 0.6667, 0.2374], ["C", 0.3333, 0.0, 0.2374], ["C", 0.1667, 0.1667, 0.2374], ["C", 0.3333, 0.5, 0.2374], ["C", 0.5, 0.8333, 0.2374], ["C", 0.5, 0.3333, 0.2374], ["C", 0.6667, 0.6667, 0.2374], ["C", 0.8333, 0.0, 0.2374], ["C", 0.6667, 0.1667, 0.2374], ["C", 0.8333, 0.5, 0.2374], ["C", 0.0, 0.8333, 0.2374], ["C", 0.0, 0.3333, 0.2374], ["H", 0.1667, 0.6667, 0.2612], ["H", 0.3333, 0.0, 0.2612], ["H", 0.1667, 0.1667, 0.2612], ["H", 0.3333, 0.5, 0.2612], ["H", 0.5, 0.8333, 0.2612], ["H", 0.5, 0.3333, 0.2612], ["H", 0.6667, 0.6667, 0.2612], ["H", 0.8333, 0.0, 0.2612], ["H", 0.6667, 0.1667, 0.2612], ["H", 0.8333, 0.5, 0.2612], ["H", 0.0, 0.8333, 0.2612], ["H", 0.0, 0.3333, 0.2612], ["O", 0.2813, 0.5986, 0.8055], ["Ga", 0.3277, 0.5122, 0.9434], ["O", 0.1258, 0.9577, 0.687], ["O", 0.0249, 0.3882, 0.7999], ["O", 0.3244, 0.1534, 0.6428], ["O", 0.6257, 0.7865, 0.8091], ["O", 0.9588, 0.5853, 0.8187], ["O", 0.6815, 0.824, 0.9625], ["O", 0.3718, 0.6606, 0.9074], ["O", 0.4124, 0.4567, 0.8177], ["O", 0.2213, 0.9595, 0.8435], ["O", 0.5238, 0.9941, 0.8039], ["Ti", 0.6589, 0.1199, 0.9419], ["Ga", 0.2063, 0.4029, 0.8226], ["Ti", 0.1784, 0.5217, 0.8904], ["O", 0.9394, 0.8545, 0.8058], ["O", 0.7344, 0.2679, 0.9138], ["O", 0.9909, 0.4609, 0.9048], ["Ga", 0.149, 0.1086, 0.7093], ["Ga", 0.3831, 0.0149, 0.7258], ["O", 0.2133, 0.7041, 0.8746], ["Ga", 0.5427, 0.2626, 0.7741], ["O", 0.6713, 0.337, 0.6465], ["Ti", 0.6415, 0.9424, 0.831], ["O", 0.4991, 0.0144, 0.9645], ["O", 0.1851, 0.7949, 0.7995], ["Ga", 0.7824, 0.6462, 0.882], ["Ti", 0.1131, 0.5961, 0.7919], ["Ga", 0.7963, 0.4228, 0.8337], ["O", 0.9288, 0.146, 0.9065], ["Ti", 0.6649, 0.7773, 0.7209], ["O", 0.3433, 0.9765, 0.9051], ["Ga", 0.3415, 0.9694, 0.8125], ["O", 0.3836, 0.8579, 0.7494], ["O", 0.9525, 0.7696, 0.8653], ["O", 0.4569, 0.62, 0.7554], ["O", 0.3559, 0.1329, 0.7921], ["O", 0.981, 0.4983, 0.9637], ["O", 0.855, 0.5028, 0.7547], ["Ti", 0.1518, 0.3662, 0.6848], ["O", 0.7676, 0.9651, 0.8615], ["O", 0.3526, 0.8947, 0.6926], ["O", 0.6694, 0.043, 0.6875], ["O", 0.5976, 0.5779, 0.7094], ["Ga", 0.4639, 0.6238, 0.7964], ["O", 0.6207, 0.9733, 0.9128], ["O", 0.001, 0.0605, 0.7624], ["O", 0.5025, 0.7707, 0.705], ["O", 0.8402, 0.6653, 0.6449], ["O", 0.2191, 0.3867, 0.913], ["Ga", 0.5103, 0.3765, 0.8377], ["Ga", 0.8252, 0.8891, 0.78], ["O", 0.812, 0.1527, 0.9642], ["Ga", 0.8777, 0.2783, 0.8871], ["O", 0.1696, 0.8426, 0.9621], ["O", 0.0409, 0.4386, 0.6963], ["Ga", 0.2785, 0.0758, 0.8782], ["Ga", 0.8557, 0.5135, 0.6681], ["O", 0.6256, 0.3372, 0.8099], ["O", 0.6539, 0.8658, 0.645], ["O", 0.9565, 0.9741, 0.6446], ["Ti", 0.4169, 0.4496, 0.7302], ["Ti", 0.9412, 0.4207, 0.7308], ["O", 0.8899, 0.6528, 0.6989], ["Ga", 0.4425, 0.3104, 0.6679], ["O", 0.82, 0.6395, 0.9649], ["Ga", 0.9417, 0.8221, 0.6731], ["O", 0.2746, 0.3161, 0.7563], ["Ga", 0.3271, 0.6746, 0.7338], ["Ga", 0.8367, 0.0375, 0.6702], ["O", 0.6836, 0.3219, 0.9635], ["Ga", 0.1041, 0.1935, 0.9318], ["Ti", 0.7721, 0.9553, 0.9006], ["O", 0.1314, 0.5785, 0.7506], ["O", 0.8031, 0.0616, 0.8016], ["Ti", 0.3819, 0.8266, 0.8909], ["O", 0.335, 0.1639, 0.9628], ["O", 0.9877, 0.5058, 0.644], ["O", 0.8137, 0.8754, 0.6944], ["O", 0.7268, 0.7584, 0.9057], ["O", 0.4935, 0.4731, 0.6462], ["O", 0.1797, 0.3358, 0.9647], ["O", 0.7778, 0.73, 0.751], ["Ga", 0.6897, 0.6711, 0.9441], ["O", 0.1398, 0.4119, 0.8584], ["O", 0.3609, 0.7038, 0.6452], ["Ti", 0.7577, 0.5666, 0.7326], ["O", 0.8045, 0.274, 0.8508], ["O", 0.5604, 0.1358, 0.7483], ["O", 0.8464, 0.1774, 0.6442], ["O", 0.6942, 0.5108, 0.8524], ["O", 0.7772, 0.3765, 0.7007], ["O", 0.9057, 0.2584, 0.7485], ["Ti", 0.0298, 0.7921, 0.8294], ["Ti", 0.492, 0.8563, 0.6695], ["O", 0.4716, 0.1754, 0.6903], ["O", 0.3224, 0.6545, 0.9643], ["O", 0.243, 0.0622, 0.739], ["O", 0.1666, 0.0762, 0.9105], ["O", 0.0155, 0.0358, 0.9609], ["O", 0.561, 0.4064, 0.7487], ["O", 0.5022, 0.5217, 0.9606], ["O", 0.3092, 0.3008, 0.6971], ["O", 0.4788, 0.0019, 0.643], ["O", 0.0235, 0.1688, 0.6951], ["Ga", 0.6555, 0.2035, 0.6797], ["O", 0.297, 0.514, 0.7106], ["Ti", 0.9594, 0.2055, 0.784], ["Ti", 0.8354, 0.4517, 0.9361], ["Ga", 0.2908, 0.981, 0.6644], ["O", 0.1283, 0.2174, 0.8064], ["O", 0.692, 0.9126, 0.7526], ["O", 0.1539, 0.8328, 0.642], ["Ti", 0.1987, 0.1474, 0.7749], ["Ga", 0.2464, 0.0025, 0.939], ["O", 0.7563, 0.5393, 0.9152], ["Ga", 0.5708, 0.9788, 0.7644], ["O", 0.171, 0.3533, 0.6451], ["O", 0.4893, 0.8864, 0.856], ["O", 0.3987, 0.2517, 0.8645]]}, "structure_after_r2scan": {"lattice_angstrom": [[9.228, 5.328, 0.0], [-9.228, 5.328, 0.0], [0.0, 0.0, 45.071]], "sites_fractional": [["Si", 0.9982, 0.5004, 0.6084], ["Si", 0.1625, 0.8308, 0.6068], ["Si", 0.9931, 0.9964, 0.6082], ["Si", 0.1667, 0.3366, 0.6091], ["Si", 0.3357, 0.6702, 0.6089], ["Si", 0.33, 0.1633, 0.6064], ["Si", 0.4985, 0.4955, 0.6101], ["Si", 0.6631, 0.8364, 0.6081], ["Si", 0.4965, 0.9992, 0.6064], ["Si", 0.6655, 0.3327, 0.6081], ["Si", 0.8334, 0.667, 0.6085], ["Si", 0.8342, 0.1694, 0.6081], ["C", 0.1666, 0.6655, 0.5945], ["C", 0.3301, 0.9981, 0.5929], ["C", 0.1629, 0.1659, 0.5953], ["C", 0.3349, 0.5017, 0.5955], ["C", 0.4986, 0.8342, 0.5932], ["C", 0.4986, 0.3313, 0.5942], ["C", 0.6647, 0.667, 0.5962], ["C", 0.8309, 0.0012, 0.594], ["C", 0.666, 0.1673, 0.5945], ["C", 0.8304, 0.4996, 0.5943], ["C", 0.9968, 0.8328, 0.5937], ["C", 0.0002, 0.3348, 0.5944], ["Si", 0.1669, 0.666, 0.5524], ["Si", 0.3327, 0.9994, 0.5516], ["Si", 0.1655, 0.1664, 0.5526], ["Si", 0.3338, 0.5005, 0.5529], ["Si", 0.4996, 0.8332, 0.5518], ["Si", 0.5001, 0.3332, 0.5522], ["Si", 0.6661, 0.6666, 0.553], ["Si", 0.8329, 0.0003, 0.5522], ["Si", 0.6667, 0.167, 0.5522], ["Si", 0.8326, 0.4998, 0.5523], ["Si", 0.9991, 0.8331, 0.5521], ["Si", 0.0003, 0.3337, 0.5525], ["C", 0.1667, 0.5, 0.5383], ["C", 0.3333, 0.8333, 0.5383], ["C", 0.1667, 1.0, 0.5383], ["C", 0.3333, 0.3333, 0.5383], ["C", 0.5, 0.6667, 0.5383], ["C", 0.5, 0.1667, 0.5383], ["C", 0.6667, 0.5, 0.5383], ["C", 0.8333, 0.8333, 0.5383], ["C", 0.6667, 1.0, 0.5383], ["C", 0.8333, 0.3333, 0.5383], ["C", 0.0, 0.6667, 0.5383], ["C", 0.0, 0.1667, 0.5383], ["Si", 0.1667, 0.5, 0.4963], ["Si", 0.3333, 0.8333, 0.4963], ["Si", 0.1667, 1.0, 0.4963], ["Si", 0.3333, 0.3333, 0.4963], ["Si", 0.5, 0.6667, 0.4963], ["Si", 0.5, 0.1667, 0.4963], ["Si", 0.6667, 0.5, 0.4963], ["Si", 0.8333, 0.8333, 0.4963], ["Si", 0.6667, 1.0, 0.4963], ["Si", 0.8333, 0.3333, 0.4963], ["Si", 0.0, 0.6667, 0.4963], ["Si", 0.0, 0.1667, 0.4963], ["C", 0.1667, 0.6667, 0.4823], ["C", 0.3333, 0.0, 0.4823], ["C", 0.1667, 0.1667, 0.4823], ["C", 0.3333, 0.5, 0.4823], ["C", 0.5, 0.8333, 0.4823], ["C", 0.5, 0.3333, 0.4823], ["C", 0.6667, 0.6667, 0.4823], ["C", 0.8333, 0.0, 0.4823], ["C", 0.6667, 0.1667, 0.4823], ["C", 0.8333, 0.5, 0.4823], ["C", 0.0, 0.8333, 0.4823], ["C", 0.0, 0.3333, 0.4823], ["Si", 0.1667, 0.6667, 0.4404], ["Si", 0.3333, 0.0, 0.4404], ["Si", 0.1667, 0.1667, 0.4404], ["Si", 0.3333, 0.5, 0.4404], ["Si", 0.5, 0.8333, 0.4404], ["Si", 0.5, 0.3333, 0.4404], ["Si", 0.6667, 0.6667, 0.4404], ["Si", 0.8333, 0.0, 0.4404], ["Si", 0.6667, 0.1667, 0.4404], ["Si", 0.8333, 0.5, 0.4404], ["Si", 0.0, 0.8333, 0.4404], ["Si", 0.0, 0.3333, 0.4404], ["C", 1.0, 0.5, 0.4266], ["C", 0.1667, 0.8333, 0.4266], ["C", 0.0, 0.0, 0.4266], ["C", 0.1667, 0.3333, 0.4266], ["C", 0.3333, 0.6667, 0.4266], ["C", 0.3333, 0.1667, 0.4266], ["C", 0.5, 0.5, 0.4266], ["C", 0.6667, 0.8333, 0.4266], ["C", 0.5, 1.0, 0.4266], ["C", 0.6667, 0.3333, 0.4266], ["C", 0.8333, 0.6667, 0.4266], ["C", 0.8333, 0.1667, 0.4266], ["Si", 1.0, 0.5, 0.3846], ["Si", 0.1667, 0.8333, 0.3846], ["Si", 0.0, 0.0, 0.3846], ["Si", 0.1667, 0.3333, 0.3846], ["Si", 0.3333, 0.6667, 0.3846], ["Si", 0.3333, 0.1667, 0.3846], ["Si", 0.5, 0.5, 0.3846], ["Si", 0.6667, 0.8333, 0.3846], ["Si", 0.5, 1.0, 0.3846], ["Si", 0.6667, 0.3333, 0.3846], ["Si", 0.8333, 0.6667, 0.3846], ["Si", 0.8333, 0.1667, 0.3846], ["C", 0.1667, 0.6667, 0.3706], ["C", 0.3333, 0.0, 0.3706], ["C", 0.1667, 0.1667, 0.3706], ["C", 0.3333, 0.5, 0.3706], ["C", 0.5, 0.8333, 0.3706], ["C", 0.5, 0.3333, 0.3706], ["C", 0.6667, 0.6667, 0.3706], ["C", 0.8333, 0.0, 0.3706], ["C", 0.6667, 0.1667, 0.3706], ["C", 0.8333, 0.5, 0.3706], ["C", 0.0, 0.8333, 0.3706], ["C", 0.0, 0.3333, 0.3706], ["H", 0.1667, 0.6667, 0.3468], ["H", 0.3333, 0.0, 0.3468], ["H", 0.1667, 0.1667, 0.3468], ["H", 0.3333, 0.5, 0.3468], ["H", 0.5, 0.8333, 0.3468], ["H", 0.5, 0.3333, 0.3468], ["H", 0.6667, 0.6667, 0.3468], ["H", 0.8333, 0.0, 0.3468], ["H", 0.6667, 0.1667, 0.3468], ["H", 0.8333, 0.5, 0.3468], ["H", 0.0, 0.8333, 0.3468], ["H", 0.0, 0.3333, 0.3468], ["Si", 0.0001, 0.5, 0.0003], ["Si", 0.1675, 0.8345, 0.9984], ["Si", 0.0043, 0.0074, 0.9968], ["Si", 0.1693, 0.3315, 0.0011], ["Si", 0.332, 0.6653, 0.9998], ["Si", 0.3345, 0.1657, 0.9992], ["Si", 0.5027, 0.5029, 0.9994], ["Si", 0.6715, 0.8318, 0.9986], ["Si", 0.4986, 0.9995, 0.0011], ["Si", 0.6692, 0.3318, 0.0012], ["Si", 0.8353, 0.6631, 0.0013], ["Si", 0.8314, 0.1632, 0.0013], ["C", 0.1663, 0.6675, 0.0134], ["C", 0.3329, 0.9993, 0.0141], ["C", 0.1691, 0.1661, 0.0141], ["C", 0.3355, 0.5001, 0.0141], ["C", 0.5024, 0.8328, 0.0127], ["C", 0.5018, 0.3347, 0.0125], ["C", 0.6684, 0.6656, 0.014], ["C", 0.8354, 0.9993, 0.0133], ["C", 0.6662, 0.1653, 0.015], ["C", 0.8344, 0.4978, 0.0152], ["C", 0.0007, 0.8359, 0.0121], ["C", 0.0005, 0.3321, 0.0133], ["Si", 0.1664, 0.6671, 0.0554], ["Si", 0.3327, 0.9995, 0.0557], ["Si", 0.1667, 0.1658, 0.0556], ["Si", 0.3341, 0.5, 0.0558], ["Si", 0.5006, 0.8332, 0.0552], ["Si", 0.5, 0.3338, 0.0554], ["Si", 0.6666, 0.6665, 0.0558], ["Si", 0.8339, 0.9994, 0.0554], ["Si", 0.6664, 0.1663, 0.0564], ["Si", 0.8335, 0.4995, 0.0564], ["Si", 0.0003, 0.8346, 0.0549], ["Si", 1.0, 0.333, 0.0557], ["C", 0.1667, 0.5, 0.0697], ["C", 0.3333, 0.8333, 0.0697], ["C", 0.1667, 1.0, 0.0697], ["C", 0.3333, 0.3333, 0.0697], ["C", 0.5, 0.6667, 0.0697], ["C", 0.5, 0.1667, 0.0697], ["C", 0.6667, 0.5, 0.0697], ["C", 0.8333, 0.8333, 0.0697], ["C", 0.6667, 1.0, 0.0697], ["C", 0.8333, 0.3333, 0.0697], ["C", 0.0, 0.6667, 0.0697], ["C", 0.0, 0.1667, 0.0697], ["Si", 0.1667, 0.5, 0.1117], ["Si", 0.3333, 0.8333, 0.1117], ["Si", 0.1667, 1.0, 0.1117], ["Si", 0.3333, 0.3333, 0.1117], ["Si", 0.5, 0.6667, 0.1117], ["Si", 0.5, 0.1667, 0.1117], ["Si", 0.6667, 0.5, 0.1117], ["Si", 0.8333, 0.8333, 0.1117], ["Si", 0.6667, 1.0, 0.1117], ["Si", 0.8333, 0.3333, 0.1117], ["Si", 0.0, 0.6667, 0.1117], ["Si", 0.0, 0.1667, 0.1117], ["C", 0.1667, 0.6667, 0.1257], ["C", 0.3333, 0.0, 0.1257], ["C", 0.1667, 0.1667, 0.1257], ["C", 0.3333, 0.5, 0.1257], ["C", 0.5, 0.8333, 0.1257], ["C", 0.5, 0.3333, 0.1257], ["C", 0.6667, 0.6667, 0.1257], ["C", 0.8333, 0.0, 0.1257], ["C", 0.6667, 0.1667, 0.1257], ["C", 0.8333, 0.5, 0.1257], ["C", 0.0, 0.8333, 0.1257], ["C", 0.0, 0.3333, 0.1257], ["Si", 0.1667, 0.6667, 0.1676], ["Si", 0.3333, 0.0, 0.1676], ["Si", 0.1667, 0.1667, 0.1676], ["Si", 0.3333, 0.5, 0.1676], ["Si", 0.5, 0.8333, 0.1676], ["Si", 0.5, 0.3333, 0.1676], ["Si", 0.6667, 0.6667, 0.1676], ["Si", 0.8333, 0.0, 0.1676], ["Si", 0.6667, 0.1667, 0.1676], ["Si", 0.8333, 0.5, 0.1676], ["Si", 0.0, 0.8333, 0.1676], ["Si", 0.0, 0.3333, 0.1676], ["C", 1.0, 0.5, 0.1814], ["C", 0.1667, 0.8333, 0.1814], ["C", 0.0, 0.0, 0.1814], ["C", 0.1667, 0.3333, 0.1814], ["C", 0.3333, 0.6667, 0.1814], ["C", 0.3333, 0.1667, 0.1814], ["C", 0.5, 0.5, 0.1814], ["C", 0.6667, 0.8333, 0.1814], ["C", 0.5, 1.0, 0.1814], ["C", 0.6667, 0.3333, 0.1814], ["C", 0.8333, 0.6667, 0.1814], ["C", 0.8333, 0.1667, 0.1814], ["Si", 1.0, 0.5, 0.2235], ["Si", 0.1667, 0.8333, 0.2235], ["Si", 0.0, 0.0, 0.2235], ["Si", 0.1667, 0.3333, 0.2235], ["Si", 0.3333, 0.6667, 0.2235], ["Si", 0.3333, 0.1667, 0.2235], ["Si", 0.5, 0.5, 0.2235], ["Si", 0.6667, 0.8333, 0.2235], ["Si", 0.5, 1.0, 0.2235], ["Si", 0.6667, 0.3333, 0.2235], ["Si", 0.8333, 0.6667, 0.2235], ["Si", 0.8333, 0.1667, 0.2235], ["C", 0.1667, 0.6667, 0.2374], ["C", 0.3333, 0.0, 0.2374], ["C", 0.1667, 0.1667, 0.2374], ["C", 0.3333, 0.5, 0.2374], ["C", 0.5, 0.8333, 0.2374], ["C", 0.5, 0.3333, 0.2374], ["C", 0.6667, 0.6667, 0.2374], ["C", 0.8333, 0.0, 0.2374], ["C", 0.6667, 0.1667, 0.2374], ["C", 0.8333, 0.5, 0.2374], ["C", 0.0, 0.8333, 0.2374], ["C", 0.0, 0.3333, 0.2374], ["H", 0.1667, 0.6667, 0.2612], ["H", 0.3333, 0.0, 0.2612], ["H", 0.1667, 0.1667, 0.2612], ["H", 0.3333, 0.5, 0.2612], ["H", 0.5, 0.8333, 0.2612], ["H", 0.5, 0.3333, 0.2612], ["H", 0.6667, 0.6667, 0.2612], ["H", 0.8333, 0.0, 0.2612], ["H", 0.6667, 0.1667, 0.2612], ["H", 0.8333, 0.5, 0.2612], ["H", 0.0, 0.8333, 0.2612], ["H", 0.0, 0.3333, 0.2612], ["O", 0.3092, 0.6031, 0.8062], ["Ga", 0.3354, 0.5123, 0.9444], ["O", 0.1426, 0.9617, 0.6876], ["O", 0.0536, 0.3894, 0.8005], ["O", 0.3347, 0.1539, 0.6432], ["O", 0.6551, 0.7906, 0.8099], ["O", 0.9844, 0.5865, 0.819], ["O", 0.6872, 0.8213, 0.9626], ["O", 0.3922, 0.6678, 0.9079], ["O", 0.44, 0.4615, 0.8187], ["O", 0.2443, 0.9624, 0.8443], ["O", 0.5482, 0.9966, 0.8043], ["Ti", 0.6631, 0.123, 0.9419], ["Ga", 0.2337, 0.4052, 0.8225], ["Ti", 0.2009, 0.5255, 0.8899], ["O", 0.9615, 0.8532, 0.8074], ["O", 0.7552, 0.2805, 0.9153], ["O", 0.0186, 0.474, 0.9037], ["Ga", 0.1826, 0.1192, 0.7094], ["Ga", 0.411, 0.0203, 0.7247], ["O", 0.2363, 0.7091, 0.8734], ["Ga", 0.567, 0.2652, 0.7744], ["O", 0.6658, 0.3336, 0.6463], ["Ti", 0.6671, 0.9469, 0.832], ["O", 0.5028, 0.0158, 0.9644], ["O", 0.2109, 0.7968, 0.8007], ["Ga", 0.8002, 0.6515, 0.8827], ["Ti", 0.1392, 0.5983, 0.7929], ["Ga", 0.8203, 0.4269, 0.8341], ["O", 0.9461, 0.1548, 0.9078], ["Ti", 0.6839, 0.7814, 0.7214], ["O", 0.3612, 0.9788, 0.906], ["Ga", 0.3664, 0.9719, 0.8134], ["O", 0.4077, 0.8615, 0.7487], ["O", 0.9759, 0.7646, 0.8666], ["O", 0.4801, 0.6233, 0.7561], ["O", 0.3804, 0.1352, 0.7928], ["O", 0.9806, 0.4947, 0.9639], ["O", 0.8724, 0.4996, 0.7535], ["Ti", 0.1751, 0.3707, 0.6855], ["O", 0.7919, 0.9728, 0.8625], ["O", 0.3599, 0.8859, 0.6925], ["O", 0.6724, 0.0302, 0.6878], ["O", 0.6219, 0.5832, 0.7102], ["Ga", 0.4918, 0.6283, 0.7971], ["O", 0.6378, 0.9822, 0.9125], ["O", 0.023, 0.0579, 0.7642], ["O", 0.5194, 0.7677, 0.7049], ["O", 0.8472, 0.666, 0.6454], ["O", 0.2399, 0.3907, 0.9131], ["Ga", 0.5357, 0.3789, 0.8382], ["Ga", 0.8462, 0.8898, 0.7816], ["O", 0.8106, 0.1502, 0.9645], ["Ga", 0.8992, 0.2905, 0.8889], ["O", 0.1725, 0.8418, 0.9623], ["O", 0.0678, 0.4492, 0.6968], ["Ga", 0.2983, 0.0788, 0.879], ["Ga", 0.8678, 0.5171, 0.6686], ["O", 0.6506, 0.3399, 0.8102], ["O", 0.6562, 0.8575, 0.6446], ["O", 0.9626, 0.9762, 0.6447], ["Ti", 0.4397, 0.4496, 0.7304], ["Ti", 0.9589, 0.4184, 0.7301], ["O", 0.9079, 0.6556, 0.6992], ["Ga", 0.471, 0.3116, 0.6662], ["O", 0.8222, 0.6338, 0.9651], ["Ga", 0.9615, 0.8268, 0.6725], ["O", 0.299, 0.3161, 0.7565], ["Ga", 0.3464, 0.6738, 0.7352], ["Ga", 0.8213, 0.0126, 0.6665], ["O", 0.6816, 0.3224, 0.9642], ["Ga", 0.1199, 0.1951, 0.9326], ["Ti", 0.792, 0.965, 0.9019], ["O", 0.1522, 0.5799, 0.7518], ["O", 0.8293, 0.0665, 0.8026], ["Ti", 0.401, 0.8289, 0.8908], ["O", 0.3366, 0.1634, 0.9631], ["O", 0.9902, 0.4997, 0.644], ["O", 0.8294, 0.8767, 0.6942], ["O", 0.7509, 0.771, 0.906], ["O", 0.4989, 0.4733, 0.6459], ["O", 0.1838, 0.3366, 0.9648], ["O", 0.8, 0.7351, 0.752], ["Ga", 0.6949, 0.6697, 0.9436], ["O", 0.1676, 0.4162, 0.8581], ["O", 0.3613, 0.696, 0.6453], ["Ti", 0.7786, 0.5737, 0.7332], ["O", 0.8249, 0.279, 0.8525], ["O", 0.5841, 0.1386, 0.7486], ["O", 0.8338, 0.1706, 0.6447], ["O", 0.7188, 0.516, 0.8526], ["O", 0.7963, 0.3693, 0.6986], ["O", 0.9284, 0.2607, 0.7492], ["Ti", 0.0545, 0.7927, 0.8307], ["Ti", 0.4897, 0.8445, 0.67], ["O", 0.4897, 0.1659, 0.6896], ["O", 0.323, 0.6525, 0.9642], ["O", 0.2713, 0.0667, 0.739], ["O", 0.1828, 0.0787, 0.9107], ["O", 0.0178, 0.0357, 0.9608], ["O", 0.5846, 0.4109, 0.7496], ["O", 0.5073, 0.5217, 0.9612], ["O", 0.3466, 0.3088, 0.6973], ["O", 0.4832, 0.9953, 0.643], ["O", 0.0616, 0.1867, 0.6992], ["Ga", 0.6767, 0.1979, 0.6767], ["O", 0.3175, 0.5135, 0.7123], ["Ti", 0.9851, 0.2065, 0.7841], ["Ti", 0.8309, 0.4559, 0.9391], ["Ga", 0.3041, 0.9808, 0.6642], ["O", 0.1568, 0.2206, 0.8064], ["O", 0.7144, 0.9158, 0.7534], ["O", 0.1567, 0.8347, 0.6426], ["Ti", 0.2226, 0.1459, 0.7751], ["Ga", 0.2599, 0.0019, 0.9395], ["O", 0.7481, 0.5386, 0.9157], ["Ga", 0.5922, 0.9809, 0.7647], ["O", 0.1728, 0.3466, 0.6453], ["O", 0.512, 0.8871, 0.8558], ["O", 0.4268, 0.2518, 0.8651]]}, "definitions": "The barrier for holes is the channel's valence edge less the insulator's, and that for electrons is the insulator's conduction edge less the channel's. By our own rule, the glass's valence edge passes over one filled level for every 20 anions, which in oxides usually puts it 0.2 to 0.7 eV under the highest, and with nitrogen can put it further. Its conduction edge passes over up to as many empty levels that are spread over fewer than ten atoms.", "run_times": ["r²SCAN and HSE06 on the channel's crystal (8 atoms): 8 s on 16 vCPUs (Intel Xeon).", "melt, quench and vibrations of the glass with PET-MAD, 6 runs (116 atoms): 2,229 to 3,043 s each on 4 vCPUs (AMD EPYC).", "r²SCAN relaxation of the glass in the DFT code, 6 runs (116 atoms): 221 to 448 s each on 16 vCPUs (AMD EPYC).", "levels of the glass in the DFT code, once with HSE06 and twice with dielectric-dependent PBE0, 6 runs (116 atoms): 527 to 951 s each on 16 vCPUs (AMD EPYC, Intel Xeon).", "melt and quench of the insulator on the channel with PET-MAD, 10 runs (288 atoms): 1,259 to 1,752 s each on 16 vCPUs (AMD EPYC).", "r²SCAN relaxation of the stack in the DFT code, 10 runs (384 atoms): 227 to 689 s each on 16 vCPUs (AMD EPYC, Intel Xeon)."]}